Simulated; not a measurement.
{"material": "CuTe on GaN(000-1)", "family": "contacts to nitride semiconductors", "design": {"semiconductor": "GaN", "face": "(000-1)", "contact": "CuTe"}, "name": "CuTe on GaN(000-1)", "semiconductor": "GaN", "semiconductor_face": "(000-1)", "contact": "CuTe", "contact_structure": "relaxed from COD 1526237", "contact_space_group": "Pmmn", "spin": "none, so any magnetic order is left out", "terminating_element": null, "segregated_element": null, "method": "Periodic cells of alternating semiconductor and contact, each with two interfaces and its own orientation of the contact, which takes the strain. The learned potential PET-MAD chose each cell's endings and arrangement. Our DFT code then relaxed all but the semiconductor's middle in r²SCAN (with that build's own PAW datasets, at 510 eV). That build's own runs of the bulk crystals set its energies and levels against tables of the crystals' lattices, energies of formation and HSE06 band edges. Those tables and the comparison with measurements were made beforehand, with older builds of our DFT code. The potential searched the cell twice, on slabs with 6 and with 12 Å of the contact, and the first structure was kept unless the second was over 0.02 J/m² lower by that potential. A barrier joins r²SCAN's Fermi level to the bulk's HSE06 band edges through the electrostatic potential in that middle, with spin–orbit coupling in the valence edge. It is the named face's, and the interface energy is the mean of that face's and the opposite one's. The interface energy is against the bulk semiconductor and the strained contact, whose strain energy is the learned potential's, at the chemical potentials given, which are in the middle of any range that is left free, and against the pure element for any added atoms. That with no reservoir has each cell at the potentials that favour it least, of those that the two crystals allow. A relaxation has settled once its forces are under 0.12 eV/Å and the next step promises under 0.03 eV, or once they are under 0.35 eV/Å and two steps have gained under 0.03 eV.", "check_against_measurements": {"summary": "This method failed its comparison with measurements on such contacts. Against published electron barriers of 13 contacts on GaN and AlN, it was 1.16 eV off (root mean square), though studies of n-type and p-type layers differ by more than that among themselves. Within one study, the difference between two contacts was 1.00 eV off, which is worse than the 0.42 eV of predicting none. AlGaN₂, BN, most compounds and interface energies are unchecked. That comparison came before the search was made to favour stoichiometric faces, and a rerun of most of its cases was still worse than predicting none. The calculated gaps of GaN and AlN are 3.15 and 5.61 eV, against a measured 3.43 (Liu et al., MRS Proceedings) and 6.02 (Physical Review B 82, 075208, 2010). So these values are this method's, and aren't known to be a real contact's.", "properties": {}}, "notes": ["with one cell, the barrier is that of the arrangement found, and another search could give a different one", "on this polar face the barrier is rough, as the potential's slope in the semiconductor's middle is followed in a straight line to the face", "every interface is clean and at 0 K; the search lets the outer 3 to 4 Å of each crystal mix, which for a reactive metal can take up most or all of the contact, as that may be only 11 Å thick", "the search is short and can miss the lowest arrangement, and the barriers have no image lowering or band bending", "the k-mesh is shifted to leave out the zone's centre, so states at a band's very edge aren't sampled; a negative barrier means that the Fermi level lies in the band, and its size is rough", "VASP supplied the band edges' small steps from the k-mesh to the true extrema, and the spin–orbit shift", "in choosing the cells, any more or less N than a stoichiometric face has was priced at whichever end of the semiconductor's range of chemical potentials favours it least", "the search could add or remove outer atoms, so the element that meets the contact needn't be the one that usually ends this face"], "caution": "Some of these results are doubtful; see the notes after them.", "electron_barrier_eV": 2.08, "hole_barrier_eV": 1.08, "hse06_band_gap_eV": 3.15, "interface_energy_J_per_m2": 1.18, "interface_energy_with_no_reservoir_J_per_m2": 1.21, "values_are": "means over the cells", "cells_without_a_result": 0, "barrier_standard_error_eV": 0.27, "barrier_standard_error_is": "from the 0.27 eV by which such a contact's cells usually scatter", "chemical_potentials_against_the_elements_eV": {"Ga": -0.65, "N": -0.65, "Cu": -0.08, "Te": -0.08}, "cells": [{"contact_face": "(100)", "contact_strains_percent": [5.1, -0.8], "area_angstrom2": 61.6, "formula": "Cu17Ga63N63Te14", "electron_barrier_eV": 2.08, "hole_barrier_eV": 1.08, "interface_energy_J_per_m2": 1.18, "rough_electron_barrier_at_the_opposite_face_eV": 0.75, "k_mesh": [4, 4, 1], "largest_force_eV_per_angstrom": 0.065, "relaxation_settled": true, "thickest_mixed_layer_angstrom": 0.0, "contact_atoms": 31, "contact_atoms_over_3.6_angstrom_from_the_semiconductors": 17, "structure_from_the_learned_potential": {"lattice_angstrom": [[6.377, 5.523, 0.0], [-7.971, 2.761, 0.0], [-0.543, 4.179, 35.513]], "species": ["Cu", "Cu", "Te", "Te", "Cu", "Te", "Te", "Te", "Cu", "Cu", "Cu", "Te", "Ga", "Ga", "Ga", "Ga", "Ga", "Ga", "Ga", "N", "N", "N", "N", "N", "N", "N", "Ga", "Ga", "Ga", "Ga", "Ga", "Ga", "Ga", "N", "N", "N", "N", "N", "N", "N", "Ga", "Ga", "Ga", "Ga", "Ga", "Ga", "Ga", "N", "N", "N", "N", "N", "N", "N", "Ga", "Ga", "Ga", "Ga", "Ga", "Ga", "Ga", "N", "N", "N", "N", "N", "N", "N", "Ga", "Ga", "Ga", "Ga", "Ga", "Ga", "Ga", "N", "N", "N", "N", "N", "N", "N", "Ga", "Ga", "Ga", "Ga", "Ga", "Ga", "Ga", "N", "N", "N", "N", "N", "N", "N", "Ga", "Ga", "Ga", "Ga", "Ga", "Ga", "Ga", "N", "N", "N", "N", "N", "N", "N", "Ga", "Ga", "Ga", "Ga", "Ga", "Ga", "Ga", "N", "N", "N", "N", "N", "N", "N", "Ga", "Ga", "Ga", "Ga", "Ga", "Ga", "Ga", "N", "N", "N", "N", "N", "N", "N", "Cu", "Cu", "Cu", "Cu", "Cu", "Te", "Te", "Te", "Te", "Cu", "Cu", "Cu", "Cu", "Te", "Te", "Cu", "Cu", "Te", "Te"], "cartesian_positions_angstrom": [[-1.478, 0.608, -16.949], [1.827, 3.067, -16.432], [-0.686, 2.882, -16.046], [2.56, 5.505, -16.002], [4.927, 4.776, -14.873], [-3.888, 5.641, -13.26], [0.011, 5.112, -13.251], [-7.583, 3.194, -13.282], [1.495, 2.841, -13.19], [-0.95, 2.695, -13.349], [2.721, 5.108, -13.331], [-3.424, 2.113, -12.988], [-3.216, 5.551, -10.685], [-7.948, 2.765, -10.73], [-0.012, 5.491, -10.678], [-1.619, 2.731, -10.724], [3.166, 5.544, -10.743], [-4.712, 2.733, -10.642], [1.601, 2.752, -10.629], [-1.602, 6.447, -10.093], [-6.321, 3.664, -10.078], [-1.593, 0.894, -10.08], [-0.018, 3.632, -10.054], [3.162, 3.716, -10.039], [-3.158, 3.718, -10.025], [1.573, 6.42, -10.031], [-1.597, 6.445, -8.103], [-1.595, 0.911, -8.105], [-3.178, 3.691, -8.066], [-6.36, 3.673, -8.082], [1.591, 6.429, -8.07], [-0.011, 3.662, -8.074], [3.183, 3.695, -8.07], [1.594, 2.753, -7.47], [-7.964, 2.761, -7.485], [-4.774, 2.754, -7.467], [-0.011, 5.51, -7.475], [-1.598, 2.745, -7.463], [3.191, 5.526, -7.458], [-3.191, 5.534, -7.467], [-4.78, 2.76, -5.5], [-3.186, 5.526, -5.5], [-1.594, 2.756, -5.499], [-0.004, 5.52, -5.505], [0.002, -0.001, -5.511], [1.595, 2.759, -5.5], [3.191, 5.524, -5.497], [-6.377, 3.679, -4.88], [3.187, 3.68, -4.878], [-3.188, 3.682, -4.879], [-1.593, 6.444, -4.879], [-1.591, 0.917, -4.876], [-0.0, 3.679, -4.879], [1.592, 6.44, -4.879], [-6.377, 3.682, -2.917], [3.188, 3.682, -2.917], [-3.188, 3.682, -2.917], [-1.594, 6.443, -2.917], [-1.594, 0.92, -2.917], [-0.0, 3.682, -2.917], [1.594, 6.443, -2.917], [-4.783, 2.761, -2.277], [-3.188, 5.522, -2.277], [-1.594, 2.761, -2.277], [-0.0, 5.522, -2.277], [0.0, 0.0, -2.277], [1.594, 2.761, -2.277], [3.188, 5.522, -2.277], [-4.783, 2.761, -0.32], [-3.188, 5.522, -0.32], [-1.594, 2.761, -0.32], [-0.0, 5.522, -0.32], [0.0, 0.0, -0.32], [1.594, 2.761, -0.32], [3.188, 5.522, -0.32], [-6.377, 3.682, 0.32], [3.188, 3.682, 0.32], [-3.188, 3.682, 0.32], [-1.594, 6.443, 0.32], [-1.594, 0.92, 0.32], [-0.0, 3.682, 0.32], [1.594, 6.443, 0.32], [-6.377, 3.682, 2.277], [3.188, 3.682, 2.277], [-3.188, 3.682, 2.277], [-1.594, 6.443, 2.277], [-1.594, 0.92, 2.277], [-0.0, 3.682, 2.277], [1.594, 6.443, 2.277], [-4.783, 2.761, 2.917], [-3.188, 5.522, 2.917], [-1.594, 2.761, 2.917], [-0.0, 5.522, 2.917], [0.0, 0.0, 2.917], [1.594, 2.761, 2.917], [3.188, 5.522, 2.917], [-4.781, 2.761, 4.873], [-3.19, 5.525, 4.871], [-1.594, 2.764, 4.871], [0.002, 5.522, 4.873], [-0.001, 0.007, 4.873], [1.596, 2.766, 4.877], [3.191, 5.524, 4.873], [-6.376, 3.683, 5.498], [3.192, 3.686, 5.512], [-3.187, 3.685, 5.506], [-1.596, 6.445, 5.494], [-1.596, 0.927, 5.509], [-0.004, 3.681, 5.509], [1.596, 6.442, 5.503], [-1.59, 6.446, 7.446], [-3.183, 3.683, 7.464], [1.607, 6.437, 7.464], [-6.374, 3.689, 7.456], [-1.608, 0.931, 7.473], [-0.011, 3.676, 7.473], [3.192, 3.695, 7.478], [-0.003, 5.526, 8.069], [-4.778, 2.762, 8.072], [6.37, 5.523, 8.064], [1.594, 2.767, 8.075], [3.194, 5.528, 8.118], [-3.174, 5.524, 8.1], [-1.61, 2.767, 8.135], [0.044, 5.503, 10.022], [-4.826, 2.728, 10.026], [-0.011, 0.052, 10.013], [-3.197, 5.552, 10.054], [1.605, 2.768, 10.048], [-1.594, 2.749, 10.128], [3.201, 5.539, 10.128], [-6.381, 3.684, 10.605], [-0.0, 3.694, 10.648], [1.59, 6.446, 10.661], [3.197, 3.681, 10.65], [-1.557, 6.459, 10.656], [-1.577, 0.918, 10.732], [-3.244, 3.7, 10.71], [0.16, 3.399, 12.506], [-6.47, 3.638, 12.558], [3.313, 3.56, 12.571], [1.308, 6.195, 12.578], [-1.131, 0.999, 12.638], [-1.262, 6.68, 12.766], [-3.784, 3.883, 12.794], [3.103, 5.427, 14.227], [0.322, 2.123, 14.613], [-2.27, 2.413, 14.319], [0.559, 4.813, 14.55], [-1.198, 3.694, 16.397], [1.891, 6.439, 16.424], [-0.786, 6.306, 16.11], [-3.815, 3.484, 16.081], [-2.818, 2.334, 18.202], [0.388, 5.108, 18.134], [2.936, 5.336, 18.55], [-0.288, 2.649, 18.714]]}, "structure_relaxed_in_r2scan": {"lattice_angstrom": [[6.377, 5.523, 0.0], [-7.971, 2.761, 0.0], [-0.402, 4.13, 35.616]], "species": ["Cu", "Cu", "Te", "Te", "Cu", "Te", "Te", "Te", "Cu", "Cu", "Cu", "Te", "Ga", "Ga", "Ga", "Ga", "Ga", "Ga", "Ga", "N", "N", "N", "N", "N", "N", "N", "Ga", "Ga", "Ga", "Ga", "Ga", "Ga", "Ga", "N", "N", "N", "N", "N", "N", "N", "Ga", "Ga", "Ga", "Ga", "Ga", "Ga", "Ga", "N", "N", "N", "N", "N", "N", "N", "Ga", "Ga", "Ga", "Ga", "Ga", "Ga", "Ga", "N", "N", "N", "N", "N", "N", "N", "Ga", "Ga", "Ga", "Ga", "Ga", "Ga", "Ga", "N", "N", "N", "N", "N", "N", "N", "Ga", "Ga", "Ga", "Ga", "Ga", "Ga", "Ga", "N", "N", "N", "N", "N", "N", "N", "Ga", "Ga", "Ga", "Ga", "Ga", "Ga", "Ga", "N", "N", "N", "N", "N", "N", "N", "Ga", "Ga", "Ga", "Ga", "Ga", "Ga", "Ga", "N", "N", "N", "N", "N", "N", "N", "Ga", "Ga", "Ga", "Ga", "Ga", "Ga", "Ga", "N", "N", "N", "N", "N", "N", "N", "Cu", "Cu", "Cu", "Cu", "Cu", "Te", "Te", "Te", "Te", "Cu", "Cu", "Cu", "Cu", "Te", "Te", "Cu", "Cu", "Te", "Te"], "cartesian_positions_angstrom": [[-1.535, 0.663, -16.976], [1.686, 3.09, -16.311], [-0.812, 2.913, -15.945], [2.542, 5.527, -15.943], [4.942, 4.777, -14.872], [-3.854, 5.648, -13.271], [0.008, 5.098, -13.245], [-7.592, 3.232, -13.295], [1.501, 2.883, -13.201], [-1.014, 2.697, -13.288], [2.769, 5.106, -13.299], [-3.491, 2.094, -13.015], [-3.21, 5.545, -10.699], [-7.949, 2.766, -10.747], [-0.002, 5.492, -10.676], [-1.594, 2.742, -10.767], [3.17, 5.535, -10.765], [-4.702, 2.724, -10.656], [1.604, 2.75, -10.655], [-1.597, 6.449, -10.091], [-6.316, 3.661, -10.086], [-1.591, 0.902, -10.091], [-0.002, 3.64, -10.043], [3.172, 3.706, -10.042], [-3.146, 3.713, -10.036], [1.583, 6.416, -10.024], [-1.593, 6.446, -8.112], [-1.592, 0.915, -8.122], [-3.168, 3.691, -8.084], [-6.353, 3.674, -8.1], [1.598, 6.429, -8.076], [-0.002, 3.663, -8.083], [3.188, 3.693, -8.083], [1.601, 2.753, -7.467], [-7.96, 2.764, -7.487], [-4.766, 2.757, -7.468], [-0.007, 5.513, -7.469], [-1.591, 2.746, -7.462], [3.199, 5.525, -7.456], [-3.184, 5.533, -7.465], [-4.777, 2.76, -5.504], [-3.184, 5.526, -5.504], [-1.592, 2.755, -5.503], [-0.002, 5.52, -5.505], [0.004, -0.0, -5.516], [1.598, 2.758, -5.503], [3.194, 5.523, -5.5], [-6.374, 3.678, -4.88], [3.19, 3.68, -4.877], [-3.184, 3.682, -4.879], [-1.591, 6.446, -4.879], [-1.587, 0.917, -4.877], [0.002, 3.679, -4.879], [1.595, 6.441, -4.88], [-6.377, 3.682, -2.917], [3.188, 3.682, -2.917], [-3.188, 3.682, -2.917], [-1.594, 6.443, -2.917], [-1.594, 0.92, -2.917], [0.0, 3.682, -2.917], [1.594, 6.443, -2.917], [-4.783, 2.761, -2.277], [-3.188, 5.522, -2.277], [-1.594, 2.761, -2.277], [0.0, 5.522, -2.277], [0.0, 0.0, -2.277], [1.594, 2.761, -2.277], [3.188, 5.522, -2.277], [-4.783, 2.761, -0.32], [-3.188, 5.522, -0.32], [-1.594, 2.761, -0.32], [0.0, 5.522, -0.32], [0.0, 0.0, -0.32], [1.594, 2.761, -0.32], [3.188, 5.522, -0.32], [-6.377, 3.682, 0.32], [3.188, 3.682, 0.32], [-3.188, 3.682, 0.32], [-1.594, 6.443, 0.32], [-1.594, 0.92, 0.32], [0.0, 3.682, 0.32], [1.594, 6.443, 0.32], [-6.377, 3.682, 2.277], [3.188, 3.682, 2.277], [-3.188, 3.682, 2.277], [-1.594, 6.443, 2.277], [-1.594, 0.92, 2.277], [0.0, 3.682, 2.277], [1.594, 6.443, 2.277], [-4.783, 2.761, 2.917], [-3.188, 5.522, 2.917], [-1.594, 2.761, 2.917], [0.0, 5.522, 2.917], [0.0, 0.0, 2.917], [1.594, 2.761, 2.917], [3.188, 5.522, 2.917], [-4.784, 2.758, 4.874], [-3.193, 5.522, 4.873], [-1.598, 2.761, 4.872], [-0.001, 5.518, 4.875], [-0.004, 0.003, 4.874], [1.592, 2.762, 4.879], [3.189, 5.522, 4.875], [-6.378, 3.679, 5.497], [3.189, 3.682, 5.509], [-3.19, 3.682, 5.506], [-1.598, 6.443, 5.492], [-1.598, 0.925, 5.508], [-0.007, 3.677, 5.508], [1.594, 6.44, 5.501], [-1.594, 6.443, 7.441], [-3.19, 3.675, 7.463], [1.603, 6.434, 7.46], [-6.379, 3.682, 7.453], [-1.612, 0.927, 7.471], [-0.017, 3.67, 7.471], [3.184, 3.691, 7.474], [-0.007, 5.521, 8.065], [-4.784, 2.757, 8.081], [6.366, 5.519, 8.067], [1.589, 2.758, 8.072], [3.19, 5.524, 8.113], [-3.179, 5.518, 8.093], [-1.616, 2.763, 8.139], [0.041, 5.494, 10.011], [-4.838, 2.713, 10.035], [-0.02, 0.045, 10.014], [-3.207, 5.552, 10.035], [1.596, 2.753, 10.042], [-1.595, 2.738, 10.131], [3.195, 5.536, 10.117], [-6.39, 3.669, 10.612], [-0.004, 3.683, 10.638], [1.584, 6.432, 10.661], [3.186, 3.675, 10.624], [-1.566, 6.449, 10.656], [-1.583, 0.911, 10.73], [-3.251, 3.699, 10.726], [0.166, 3.434, 12.507], [-6.494, 3.694, 12.552], [3.215, 3.646, 12.538], [1.282, 6.118, 12.569], [-1.16, 0.993, 12.646], [-1.284, 6.611, 12.749], [-3.729, 3.959, 12.78], [3.087, 5.432, 14.27], [0.289, 2.131, 14.62], [-2.318, 2.396, 14.338], [0.487, 4.833, 14.544], [-1.147, 3.717, 16.393], [1.897, 6.541, 16.551], [-0.72, 6.336, 16.165], [-3.754, 3.524, 16.16], [-2.78, 2.374, 18.282], [0.452, 5.09, 18.13], [2.966, 5.392, 18.632], [-0.234, 2.659, 18.765]]}}], "notes_on_the_results": {"notes": ["in the cell part of the thin contact has sheared or left its crystal's sites, and the interface energy includes what that gained", "the learned potential has this contact's own cell up to 4% from r²SCAN's, so its choice of cells, and the strain energy that the interface energy rests on, are less sure"]}, "run_times": ["structure search with the learned potential PET-MAD (161 atoms): 903 s on 16 vCPUs (AMD EPYC).", "structure search with the learned potential PET-MAD (157 atoms): 765 s on 16 vCPUs (Intel Xeon).", "r²SCAN relaxation of a contact's cell in our DFT code (157 atoms): 588 s on 16 vCPUs (Intel Xeon).", "r²SCAN single point of a contact's cell in our DFT code (157 atoms): 494 s on 32 vCPUs (Intel Xeon).", "r²SCAN single point of the bulk semiconductor in our DFT code (4 atoms): 3 s on 16 vCPUs (AMD EPYC).", "r²SCAN single points of the bulk references in our DFT code, 3 runs (1 to 4 atoms): 4 to 9 s each on 8 vCPUs (AMD EPYC, Intel Xeon).", "r²SCAN single points of the bulk references in our DFT code, 3 runs (2 to 4 atoms): 5 to 7 s each on 16 vCPUs (AMD EPYC)."]}